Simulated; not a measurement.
{"formula": "CrTaO4", "space_group": "I4_1md", "property": "electronic permittivity and Born charges", "method": {"name": "HSE06 perturbation theory, with the ions held, on the structure from r²SCAN+U (U = 1 eV on Cr), in its magnetic order and averaged over that order's domains", "program": "dft", "known_error": "In our tests of HSE06 on 15 magnetic insulators, beside four in which it gave no value or didn't finish, the electronic permittivity was typically 6% from the measured one, and no crystal's mean error was much over 10%, except in two compounds of Eu, whose values were 20 and 51% too high."}, "notes": ["The indices and the reflectance, at normal incidence, hold well below the gap and above the vibrations, and the polarisability is by Clausius and Mossotti's relation. A single permittivity is a mean over directions, and the single index and the reflectance follow from the mean electronic permittivity. The principal indices are listed lowest first, and the birefringence is their spread.", "Tensors have x along a and y in the plane of a and b, and a Born tensor is that of the atom at its site's listed position, with a row for each direction of the field. An element's sites are numbered in the structure's order.", "The structure's stability wasn't tested in HSE06.", "The values leave out spin–orbit coupling.", "The remaining notes are on the crystal's structure and ground state.", "In our tests on oxides, the gap in r²SCAN with a U missed measured ones by 0.5 eV on average, and was about as often too wide as too narrow.", "r²SCAN+U can choose the wrong magnetic order, or give one to a crystal that really has none."], "caution": "The crystal's structure or ground state is in some doubt; see the notes after the results.", "structure": {"cell": {"a": 6.583, "c": 6.034}, "sites": [["Cr", "4a", 0, 0, 0], ["Ta", "4a", 0, 0, 0.4897], ["O", "8b", 0, 0.1958, 0.7503], ["O", "8b", 0, 0.1982, 0.2559]], "relaxed_in": "r²SCAN+U (U = 1 eV on Cr)", "starting_structure": "a calculated one from the Materials Project"}, "values": {"electronic_permittivity": 4.94, "refractive_index": 2.22, "principal_refractive_indices": [2.186, 2.186, 2.297], "birefringence": 0.112, "reflectance_below_the_gap": 0.144, "electronic_polarisability_Å3_per_formula_unit": 8.86, "electronic_permittivity_tensor": [[4.78, 0, 0], [0, 4.78, 0], [0, 0, 5.28]], "born_charges_e": [{"site": "Cr", "mean": 3.52, "tensor": [[4.06, 0, 0], [0, 2.47, 0], [0, 0, 4.02]]}, {"site": "Ta", "mean": 7.0, "tensor": [[7.4, 0, 0], [0, 6.29, 0], [0, 0, 7.32]]}, {"site": "O1", "mean": -2.86, "tensor": [[-1.2, 0, 0], [0, -4.43, -0.46], [0, -0.14, -2.96]]}, {"site": "O2", "mean": -2.4, "tensor": [[-1.11, 0, 0], [0, -3.37, 0.68], [0, 0.34, -2.71]]}]}, "ground_state": {"method": "r²SCAN+U", "program": "dft", "energy_above_hull_meV_per_atom": 0, "magnetic_order": "antiferromagnetic"}, "notes_on_the_results": {"notes": ["The remaining notes are on the crystal's structure and ground state.", "Only estimates put some other structures of this formula higher, so one may still be lower. They rest partly on a stored DFT result in the DFT code's r²SCAN+U+rVV10, shifted by a fit to the scale of the DFT code's r²SCAN+U, and partly on a structure that a learned potential relaxed, and DFT didn't."]}, "run_times": {"this_property": ["HSE06 single point (24 atoms, 18 k-points, spin-polarised): 29 s on 16 vCPUs (AMD EPYC).", "HSE06 DFPT permittivity and Born charges with their ground state (24 atoms, 18 k-points, further k-points of its own for the field's response, spin-polarised): 3.4 min on 32 vCPUs (AMD EPYC).", "Together these used 1.9 vCPU-hours."]}}